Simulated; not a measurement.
{"formula": "LuScO3", "space_group": "Pnma", "property": "relaxed structure and formation energy", "method": {"name": "r²SCAN", "program": "dft", "known_error": "On oxides and halides in our tests, it missed measured formation enthalpies by 0.07 eV per atom and volumes by 1% on average. Its competing phases and elements may have used any of our builds. Put on one zero, their energies agreed within 0.13 meV per atom in nine of ten, but about one magnetic run in fifty ended in another state."}, "notes": ["A learned potential took the relaxation's first steps, and DFT finished it. No distortion of lower symmetry was looked for, except any that an order of spins or orbitals brings, so the crystal may be unstable against one.", "The hull is built from a list of measured and predicted phases of these elements, in the same method. Most of those were relaxed by a learned potential and then loosely by DFT, which in a few left the potential's cell as it was.", "In our tests the cohesive energies of 22 transition metals missed by 0.4 eV per atom on average, and a compound carries its elements' errors in proportion.", "A label such as O1 counts that element's sites, in the structure's order.", "The formation energy is relative to hcp Lu (ferromagnetic in r²SCAN, unlike the real metal; the moments lower that metal by about 25 meV per Lu atom), hcp Sc (ferromagnetic in r²SCAN, unlike the real metal; the moments lower that metal by about 40 meV per Sc atom) and O₂ molecules.", "The relaxed crystal is itself among the listed phases, one from the Materials Project.", "The gap in r²SCAN is typically 20 to 30% too narrow, by our tests."], "structure": {"cell": {"a": 5.647, "b": 7.896, "c": 5.338}, "sites": [["Lu", "4c", 0.0639, 0.25, 0.4772], ["Sc", "4a", 0, 0, 0], ["O", "4c", 0.4362, 0.25, 0.6392], ["O", "8d", 0.1922, 0.5729, 0.6887]], "relaxed_in": "r²SCAN", "before_relaxation": {"source": "a calculated one from the Materials Project", "space_group": "Pnma", "cell": {"a": 5.69, "b": 7.942, "c": 5.379}, "sites": [["Lu", "4c", 0.0636, 0.25, 0.4815], ["Sc", "4a", 0, 0, 0], ["O", "4c", 0.4354, 0.25, 0.6385], ["O", "8d", 0.187, 0.5718, 0.6837]]}}, "values": {"formation_energy_eV_per_atom": -3.817, "energy_above_hull_meV_per_atom": 43, "cohesive_energy_eV_per_atom": 7.19, "band_gap_eV": 5.18, "gap_is_direct": false, "least_direct_gap_eV": 5.22, "density_g_per_cm3": 7.48, "volume_Å3_per_atom": 11.9, "magnetic_order": "none", "dimensions_of_bonding": 3, "is_polar": false, "nearest_neighbours_Å": {"Sc–O": 2.07, "Lu–O": 2.17}, "neighbours": {"Lu": "8 O (6 at 2.17 to 2.49 and 2 at 2.88 Å) [1 more O at 3.37 Å]", "Sc": "6 O (2 at 2.07, 2 at 2.09 and 2 at 2.14 Å) [ScO₆ octahedron, angles 86 to 94°]", "O1": "2 Sc at 2.14 Å and 2 Lu at 2.17 and 2.27 Å", "O2": "2 Sc at 2.07 and 2.09 Å and 3 Lu (1 at 2.20, 1 at 2.49 and 1 at 2.88 Å)"}, "shortest_distances_of_other_pairs_Å": {"Lu–Sc": 3.16, "Lu–Lu": 3.72, "Sc–Sc": 3.89}, "lowest_mixture_of_other_formulas": [{"formula": "Lu3ScO6", "space_group": "R-3", "share_of_atoms": 0.667, "formation_energy_eV_per_atom": -3.86, "structure_is_by_analogy": true}, {"formula": "Sc2O3", "space_group": "Ia-3", "share_of_atoms": 0.333, "formation_energy_eV_per_atom": -3.857, "structure_is_from": "the Materials Project"}], "energy_above_that_mixture_meV_per_atom": 43}, "notes_on_the_results": {"notes": ["Through its 8 O, Lu shares faces with 2 Sc, edges with 4 Lu and 4 Sc, and corners with 6 Lu and 2 Sc. Through its 6 O, Sc shares faces with 2 Lu, edges with 4 Lu, and corners with 2 Lu and 6 Sc (Sc–O–Sc 135 to 138°).", "Another structure of this formula, one from the Materials Project in space group P6_3cm, lies 2 meV per atom above the crystal, which counts as a tie, and its volume is about 9% larger.", "No moments survive from a start with parallel spins.", "The band gap is indirect, from Γ to the zone-boundary point k = (0.5, 0, 0.5). The least direct gap lies at Γ. Here k is in the reciprocal axes of the conventional cell."]}, "run_times": {"relaxation_and_ground_state": ["The learned potential PET-MAD, first guess at the structure, which DFT may not use (20 atoms): 13 s on 4 vCPUs (AMD EPYC).", "r²SCAN single point, 2 runs (20 atoms): 16 s (36 k-points, spin-polarised) and 20 s (180 k-points) on 4 vCPUs (AMD EPYC).", "r²SCAN relaxation (20 atoms, 36 k-points, 6 steps): 19 s on 4 vCPUs (AMD EPYC).", "r²SCAN single point with band energies (20 atoms, 36 k-points, bands at 72 k-points): 8 s on 16 vCPUs (AMD EPYC).", "r²SCAN single point with band energies (20 atoms, 36 k-points, bands at 15 k-points): 12 s on 4 vCPUs (AMD EPYC).", "Together these used 7.5 vCPU-minutes."]}}